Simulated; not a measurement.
{"formula": "AgMg2InSe4", "space_group": "Cm", "property": "surface energy and band edges", "of": {"face": "(1 0 0)", "terminations": ["half a plane of Ag, with Se at 2.32 Å beneath it as cut", "half a plane of Ag, with In at 0.33 Å beneath it as cut"]}, "method": {"name": "r²SCAN+rVV10 on a slab", "program": "dft"}, "notes": ["The cut leaves half of one plane on each side, and a face that ends in a whole plane can have very different values.", "The cut breaks 6.4 Ag–Se (2.58 to 2.73 Å) and 3.2 In–Se (2.65 Å) bonds per nm², for the two new faces together.", "The slab's two sides differ, so its energy and stress are their means, and any pair of numbers is in the order of the terminations.", "The slab is bare and stoichiometric. A learned potential (PET-OMat) chose its cut.", "The remaining notes are on the crystal's structure and ground state.", "r²SCAN+rVV10 puts Cu's and Ag's filled d levels too high, so such a compound's gap is typically 0.6 to 1.1 eV too narrow, and can close."], "caution": "Some of these results are doubtful; see the notes after them.", "values": {"mean_surface_energy_J_per_m2": null, "ionisation_energy_eV": null, "electron_affinity_eV": null}, "structure": {"cell": {"a": 15.444, "b": 4.238, "c": 7.34, "beta": 117.11}, "sites": [["Ag", "2a", 0, 0, 0], ["Mg", "2a", 0.2277, 0, 0.5757], ["Mg", "2a", 0.7388, 0, 0.0929], ["In", "2a", 0.4761, 0, 0.52], ["Se", "2a", 0.1876, 0, 0.2022], ["Se", "2a", 0.413, 0, 0.7843], ["Se", "2a", 0.6687, 0, 0.6945], ["Se", "2a", 0.9296, 0, 0.2799]], "relaxed_in": "r²SCAN+rVV10", "starting_structure": "a calculated one, made by putting other elements into a structure from the Materials Project or the Crystallography Open Database and relaxing it with the learned potential PET-OMat", "slab": {"atoms": 48, "thickness_A": 20.6, "surface_cell": {"a": 7.34, "b": 8.48, "gamma": 90.0}}}, "ground_state": {"method": "r²SCAN+rVV10", "program": "dft", "energy_above_hull_meV_per_atom": 36, "magnetic_order": "none"}, "notes_on_the_results": {"notes": ["As cut, the slab seems to have an electric field inside, from a polar cut or from charge that passes between its sides, and it wasn't relaxed. Another termination of this face needn't have one. Such a field tilts a slab's levels, and makes its energy depend on its thickness. So its figures are unreliable, and none is given as a value."], "on_the_method": {"known_error": "None applies, since it gives no value."}}, "run_times": {"this_property": ["The learned potential PET-OMat, first guess at the structure, which DFT may not use (8 atoms): 10 s on 4 vCPUs (AMD EPYC).", "The learned potential PET-OMat, screening and relaxations of candidate slabs, 6 runs (at most 128 atoms): from 32 s (1 face) to 4.6 min (14 faces) on 16 vCPUs, summing to 9.0 min.", "r²SCAN+rVV10 single point, 20 runs: from 12 s (24 atoms, 6 k-points, cell with vacuum) to 4.3 min (80 atoms, 35 k-points, cell with vacuum) on 16 vCPUs, summing to 23 min.", "r²SCAN+rVV10 single point, 4 runs: from 14 s (16 atoms, 8 k-points, cell with vacuum) to 88 s (40 atoms, 12 k-points, cell with vacuum) on 4 vCPUs (AMD EPYC), summing to 2.3 min.", "r²SCAN+rVV10 single point, 4 runs: from 25 s (8 atoms, 168 k-points) to 52 s (16 atoms, 96 k-points) on 4 vCPUs, summing to 2.5 min.", "r²SCAN+rVV10 single point, 2 runs (16 atoms): 13 s (28 k-points, cell with vacuum) and 66 s (560 k-points) on 16 vCPUs.", "r²SCAN+rVV10 relaxation in a fixed cell, 2 runs (16 atoms, 18 k-points, cell with vacuum, 7 steps): 69 s to 2.5 min each on 4 vCPUs (Intel Xeon).", "r²SCAN+rVV10 relaxation in a fixed cell, 5 runs (cell with vacuum): from 37 s (24 atoms, 18 k-points, 6 steps) to 75 s (64 atoms, 6 k-points, 6 steps) on 16 vCPUs (AMD EPYC), summing to 4.5 min.", "r²SCAN+rVV10 relaxation in a fixed cell (40 atoms, 6 k-points, cell with vacuum, 7 steps): 22 s on one H100 GPU.", "r²SCAN+rVV10 single point with band energies, 4 runs (cell with vacuum): from 53 s (24 atoms, 28 k-points, bands at 32 k-points) to 3.8 min (64 atoms, 12 k-points, bands at 17 k-points) on 16 vCPUs (AMD EPYC), summing to 7.0 min.", "r²SCAN+rVV10 single point with band energies, 2 runs (8 atoms, bands at 1 k-point): 13 s (80 k-points) and 16 s (108 k-points) on 4 vCPUs (AMD EPYC).", "HSE06 single point with band energies (8 atoms, 80 k-points, bands at 1 k-point): 19 s on 16 vCPUs (AMD EPYC).", "HSE06 single point, 4 runs (cell with vacuum): from 35 s (16 atoms, 8 k-points) to 4.4 min (40 atoms, 6 k-points) on 16 vCPUs (AMD EPYC), summing to 7.3 min.", "Together these used 15 vCPU-hours and 22 s of an H100.", "These runs were for 7 cuts of its faces together."]}}